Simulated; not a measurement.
{"formula": "TiCr2Si6", "space_group": "C222", "property": "Bader charges", "method": {"name": "r²SCAN, with Bader's analysis of the density", "program": "our DFT code", "known_error": "In our tests on over 100 crystals, our DFT code's and VASP's mean charges of an element differed by 0.01 e in the median, and by about 0.3 e at most, in perchlorates, where our DFT code's match a calculation with all the electrons."}, "notes": ["Sites are numbered by element in the order of the structure's list, and are given only where an element's atoms differ by 0.05 e or more.", "A Bader charge is not an oxidation state: in a salt it's usually smaller, and in an alloy it also counts how the atoms share the space.", "Our own script averages the atoms' charges, and gives any maximum of the density on a bond between two like atoms of a non-metal or metalloid to those atoms.", "Electrons between the atoms, as in an electride, count as an atom's unless the density has a maximum there.", "The remaining notes are on the crystal's structure and ground state.", "r²SCAN puts the magnetic metals Cr, Fe and Co too low in energy beside many of their compounds, so one that has been made can seem unstable, most of all where that element is among its competing phases.", "r²SCAN can give a metal moments that are too large, or that the real one lacks, and can choose the wrong order."], "caution": "The crystal's structure or ground state is in some doubt; see the notes after the results.", "values": {"mean_charges_e": {"Ti": 1.18, "Cr": 0.51, "Si": -0.37}, "charges_of_unlike_sites_e": {"Si1": -0.4, "Si2": -0.35}, "mean_basin_volumes_Å3": {"Ti": 9.0, "Cr": 10.4, "Si": 13.7}}, "structure": {"cell": {"a": 4.531, "b": 7.785, "c": 6.354}, "sites": [["Ti", "2a", 0, 0, 0], ["Cr", "4k", 0.25, 0.25, 0.6619], ["Si", "4g", 0, 0.3368, 0], ["Si", "8l", 0.2443, 0.4165, 0.3366]], "relaxed_in": "r²SCAN", "starting_structure": "a calculated one from the Materials Project"}, "ground_state": {"method": "r²SCAN", "program": "our DFT code", "energy_above_hull_meV_per_atom": 73, "magnetic_order": "ferromagnetic", "kind_of_order_is_decided_in_this_method": false}, "repeats": [{"of": "Bader's analysis", "report": ["The program critic2 divided VASP's r²SCAN density of our DFT code's structure among the atoms by Bader's method.", "Bader charges, in e, as each element's mean: Ti +1.15, Cr +0.46 and Si −0.34.", "Where an element's atoms differ, their charges by site are: Si1 −0.38 and Si2 −0.33."]}], "notes_on_the_results": {"notes": ["The remaining notes are on the crystal's structure and ground state.", "The magnetic order is undecided, since the lowest states are too close to rank with confidence."]}, "run_times": {"this_property": ["Our DFT code, r²SCAN single point with Bader charges (9 atoms, 768 k-points, spin-polarised): 39 s on 16 vCPUs (AMD EPYC)."]}}